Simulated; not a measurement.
{"property": "core-level binding energies and their shifts (XPS)", "surface": "bare β-Si₃N₄(0001)", "species": "SiCl4 (silicon tetrachloride), adsorbed whole. Its Si is bonded to 1 N of the surface; 3 of its Cl are each bonded to 1 Si of the surface.", "structure_from": "r²SCAN+rVV10 in our DFT code relaxed it, after a search with a learned potential. It's the lowest structure found in which the adsorbate stays whole, but the search also met a lower product of a reaction. In that functional it lies at -2.90 eV from the clean slab and the free adsorbate.", "series": ["Core levels after adsorption of the chlorosilanes on bare β-Si₃N₄(0001), changing the number of Cl", "Core levels after adsorption of the methylchlorosilanes on bare β-Si₃N₄(0001), changing the number of Cl", "Core levels after adsorption of the compounds SiX4 on bare β-Si₃N₄(0001), changing the ligands", "Core levels after adsorption of the compounds MCl4 on bare β-Si₃N₄(0001), changing the central atom M", "Core levels after adsorption of SiCl4 on β-Si₃N₄(0001), changing how the surface is ended"], "slab": "The slab was cut from the bulk crystal, with five atomic planes. Its lowest layers are held at the bulk's places, and their cut bonds are capped with H. Its top was annealed with the learned potential PET-MAD-S 1.6, and r²SCAN+rVV10 then chose among several forms. Here its cell has 46 Si, 60 N, 18 H and 4 Cl in all, on 1.50 nm², which makes 0.67 of the added species per nm². This is the cleaved face, whose threefold Si and twofold N atoms have states in the gap. The crystal's own narrow channels run straight through the slab, to its held back. The clean face is metastable, as a rearranged form of a slab of 123 atoms lies about 1.5 eV lower in r²SCAN+rVV10.", "definition": "A binding energy is the energy that takes one electron out of that atom's core shell, with the other electrons relaxed and the nuclei held, as in the main line of an X-ray photoelectron spectrum (XPS). It counts from the clean face's vacuum level, with the substrate's own lines held where they are on the clean face, as spectra are aligned in practice. A measured spectrum counts from the sample's Fermi level, and so lies several eV lower, so it's the distances between the lines here, the substrate's included, that compare with one. A shift is this line less the other, so that a positive one is a higher binding energy. Its initial-state part is the change in the depth of the shell's Kohn–Sham level without a hole, and its final-state part is the rest, which is negative where the hole is better screened. Satellites, multiplets and vibrations are left out.", "method": "Plane-wave PAW DFT in VASP 6.6.1, in r²SCAN, HSE06 and PBEsol, all on that one structure, with a cutoff of 450 eV, real-space projectors, Gaussian smearing of 0.05 eV, the Γ point, and the Coulomb kernel cut off across the vacuum. The PAW files are Si_GW, N_GW, H and Cl_GW. Each energy is the difference of two self-consistent total energies, with and without the hole (ΔSCF). The hole is spherical and has no spin, and the rest of the core is frozen. The runs have no spin. The electron leaves the slab. Our own classical correction turns the thin slab, with a hole in every cell, into a thick solid with one hole. It treats the hole as a charge in a layered dielectric (after Komsa and Pasquarello, Phys. Rev. Lett. 110, 095505, 2013), whose permittivity is the slab's own answer to a field in r²SCAN. With a hole the bands' fillings are held, with few or no empty bands, so VASP's warnings of too few bands and of their order are expected. The energy is minimised until a step gains under 3 meV, or for at most 16 steps (twice, if those still gain over 30), in PBEsol from the ground state's orbitals, and then in each other functional from the last one's. That aims at the state which grows out of the ground state, though where the hole pulls an empty level down, electrons can drift into it. Charges are Bader's, from critic2, and count the hole's own. They're only a rough guide to a shift, since a hole makes its atom's basin swell, and the border between two atoms of one element moves easily. So a species' gain of Bader electrons overstates what the hole draws from the slab, most of all where its atom is bonded to the surface. A bond here is a distance within about 0.4 Å of the sum of two covalent radii.", "scale": "The calculation gives only differences, so each functional is made to match one measured line of each element, which no shift depends on: Si 2p3/2 at 107.1 eV in SiH4 gas (our estimate from the 107.3 eV that Ozaki et al., 2016 give for Si 2p, which we take for the doublet's centre); Cl 2p3/2 at 207.39 eV in HCl gas (as given by Beach, 1985); N 1s at 405.52 eV in NH3 gas (as given by Jana and Herbert, 2023).", "known_errors": "Our lab check was on OH, water and small molecules on oxides, half of them on TiO₂. r²SCAN missed 14 measured shifts between two lines of one element in one sample by 0.30 eV on average, or 11% of their mean size (HSE06 by 0.31 eV and PBEsol by 0.29 eV), and by 1.1 at most, and had the right sign in 14 of the 14 of 0.2 eV or more. It missed 4 distances between lines of unlike elements by 0.34 eV on average, or 0.16% (HSE06 by 0.26 eV and PBEsol by 0.53 eV), and by 0.5 at most. That met our own marks. It had no case like this one, with such a species on this sort of substrate, so these values' errors may be larger. On the molecules by which we chose the PAW files, r²SCAN's shifts differed on average from those of all-electron PySCF, whose whole core relaxes, by 0.18 eV for Si (7%; 6 molecules; 0.11 eV in the final-state part alone), 0.09 eV for Cl (3%; 7 molecules; 0.03 eV in the final-state part alone) and 0.04 eV for N (1%; 8 molecules; 0.02 eV in the final-state part alone). In tests on a few insulators and semiconductors, a line moved by 0.03 eV on average and 0.16 at most with the holes twice as far apart, at the same coverage (21 holes, in PBEsol); by 0.03 eV on average and 0.10 at most with a thicker slab (9 holes, in PBEsol); by 0.01 eV on average and 0.08 at most with a finer k-mesh (15 holes, in PBEsol); by 0.03 eV on average and 0.13 at most with a cutoff of 600 eV and exact projectors (9 holes, in r²SCAN). Between our thin slabs of one compound, the distance of the substrate's own lines from each other varies by up to about 0.4 eV (0.7 in SrTiO₃). No shift of a surface species from a free molecule was checked against measurements, and such a one also has the error of the face's vacuum level. The lines are for this coverage, and include the field of the species in the other cells. In three PBEsol tests outside metals, a quarter of the coverage moved a line by 0.14 to 0.37 eV, or 14 to 27% of the species' change to the vacuum level. A line also depends on its structure: bonds 0.02 Å shorter moved one molecule's Hf 4f by 0.22 eV.", "substrate": {"about": "Its own lines are of a hole on one atom near the clean slab's middle, which is only 3 Å under its outermost atoms, moved by their initial-state shifts to the mean of that element's atoms there.", "binding_energy_eV": {"Si 2p3/2": {"r²SCAN": 106.81, "HSE06": 106.81, "PBEsol": 106.73}, "N 1s": {"r²SCAN": 402.64, "HSE06": 402.66, "PBEsol": 402.81}}, "standard_deviation_of_those_atoms'_levels_in_r²SCAN_eV": {"Si": 0.15, "N": 0.25}, "electronic_permittivity_in_the_slab's_middle_in_r²SCAN": 4.3, "change_of_the_vacuum_level_from_the_clean_face's_in_r²SCAN_eV": -0.5}, "lines": [{"line": "Si 2p3/2", "atom": "Si1", "which_is": "Si in SiCl4, bonded to 4 Cl, and to N of the surface", "atoms_like_it_with_itself": 1, "bond_lengths_ang": {"Cl": [2.09, 2.2, 2.28, 2.28], "surface N": [1.72]}, "height_over_the_clean_face's_outermost_heavy_atom_ang": 1.5, "doubt": "Its energy was slow to settle, probably as electrons drifted into a level that the hole pulls down. So every functional's value may include some or all of that transfer, and a measured line may be split, or lie higher. ", "binding_energy_eV": {"r²SCAN": 109.82, "HSE06": 110.15, "PBEsol": 109.58}, "shifts": [{"from": "the substrate's own line", "eV": {"r²SCAN": 3.01, "HSE06": 3.34, "PBEsol": 2.85}, "initial-state_part_in_r²SCAN_eV": 3.58, "final-state_part_in_r²SCAN_eV": -0.57}, {"from": "free SiCl4's Si bonded to 4 Cl", "eV": {"r²SCAN": -0.38, "HSE06": -0.13, "PBEsol": -0.41}, "initial-state_part_in_r²SCAN_eV": 1.54, "final-state_part_in_r²SCAN_eV": -1.92}], "in_r²SCAN": {"bader_charge_without_and_with_the_hole_e": [2.85, 2.08], "species'_gain_of_bader_electrons_with_the_hole": 0.65, "correction_for_the_hole's_images_already_included_eV": 1.98}}, {"line": "Cl 2p3/2", "atom": "Cl2", "which_is": "Cl in SiCl4, bonded to Si, and to Si of the surface", "atoms_like_it_with_itself": 1, "bond_lengths_ang": {"Si": [2.28], "surface Si": [2.28]}, "height_over_the_clean_face's_outermost_heavy_atom_ang": 1.5, "binding_energy_eV": {"r²SCAN": 206.14, "HSE06": 206.13, "PBEsol": 206.09}, "shifts": [{"from": "free SiCl4's Cl bonded to Si", "eV": {"r²SCAN": -0.57, "HSE06": -0.59, "PBEsol": -0.61}, "initial-state_part_in_r²SCAN_eV": 1.27, "final-state_part_in_r²SCAN_eV": -1.84}], "in_r²SCAN": {"bader_charge_without_and_with_the_hole_e": [-0.72, -0.05], "species'_gain_of_bader_electrons_with_the_hole": 0.27, "correction_for_the_hole's_images_already_included_eV": 2.06}}, {"line": "Cl 2p3/2", "atom": "Cl3", "which_is": "Cl in SiCl4, bonded to Si, and to Si of the surface", "atoms_like_it_with_itself": 2, "bond_lengths_ang": {"Si": [2.2], "surface Si": [2.26]}, "height_over_the_clean_face's_outermost_heavy_atom_ang": 1.5, "binding_energy_eV": {"r²SCAN": 206.62, "HSE06": 206.62, "PBEsol": 206.55}, "shifts": [{"from": "free SiCl4's Cl bonded to Si", "eV": {"r²SCAN": -0.1, "HSE06": -0.1, "PBEsol": -0.15}, "initial-state_part_in_r²SCAN_eV": 1.65, "final-state_part_in_r²SCAN_eV": -1.75}], "in_r²SCAN": {"bader_charge_without_and_with_the_hole_e": [-0.74, -0.06], "species'_gain_of_bader_electrons_with_the_hole": 0.26, "range_of_the_like_atoms'_initial-state_shifts_from_this_one_eV": [0.0, 0.19], "correction_for_the_hole's_images_already_included_eV": 2.07}}, {"line": "Cl 2p3/2", "atom": "Cl4", "which_is": "Cl in SiCl4, bonded to Si", "atoms_like_it_with_itself": 1, "bond_lengths_ang": {"Si": [2.09]}, "height_over_the_clean_face's_outermost_heavy_atom_ang": 3.5, "doubt": "Its energy was slow to settle, probably as electrons drifted into a level that the hole pulls down. So every functional's value may include some or all of that transfer, and a measured line may be split, or lie higher. ", "binding_energy_eV": {"r²SCAN": 205.84, "HSE06": 205.92, "PBEsol": 205.81}, "shifts": [{"from": "free SiCl4's Cl bonded to Si", "eV": {"r²SCAN": -0.87, "HSE06": -0.8, "PBEsol": -0.89}, "initial-state_part_in_r²SCAN_eV": 0.63, "final-state_part_in_r²SCAN_eV": -1.5}], "in_r²SCAN": {"bader_charge_without_and_with_the_hole_e": [-0.69, 0.02], "species'_gain_of_bader_electrons_with_the_hole": 0.31, "correction_for_the_hole's_images_already_included_eV": 2.26}}, {"line": "Si 2p3/2", "atom": "Si5", "which_is": "surface Si bonded to 3 N, and to Cl of the species", "atoms_like_it_with_itself": 2, "bond_lengths_ang": {"N": [1.61, 1.73, 1.76], "species Cl": [2.28]}, "height_over_the_clean_face's_outermost_heavy_atom_ang": -0.3, "binding_energy_eV": {"r²SCAN": 107.08, "HSE06": 107.15, "PBEsol": 106.98}, "shifts": [{"from": "the substrate's own line", "eV": {"r²SCAN": 0.27, "HSE06": 0.34, "PBEsol": 0.25}, "initial-state_part_in_r²SCAN_eV": 0.31, "final-state_part_in_r²SCAN_eV": -0.04}], "in_r²SCAN": {"bader_charge_without_and_with_the_hole_e": [2.99, 2.79], "range_of_the_like_atoms'_initial-state_shifts_from_this_one_eV": [0.0, 0.18], "correction_for_the_hole's_images_already_included_eV": 1.91}}, {"line": "Si 2p3/2", "atom": "Si6", "which_is": "surface Si bonded to 3 N, and to Cl of the species", "atoms_like_it_with_itself": 1, "bond_lengths_ang": {"N": [1.67, 1.72, 1.72], "species Cl": [2.19]}, "height_over_the_clean_face's_outermost_heavy_atom_ang": -0.4, "binding_energy_eV": {"r²SCAN": 108.25, "HSE06": 108.34, "PBEsol": 108.08}, "shifts": [{"from": "the substrate's own line", "eV": {"r²SCAN": 1.44, "HSE06": 1.53, "PBEsol": 1.36}, "initial-state_part_in_r²SCAN_eV": 1.53, "final-state_part_in_r²SCAN_eV": -0.09}], "in_r²SCAN": {"bader_charge_without_and_with_the_hole_e": [3.02, 2.81], "correction_for_the_hole's_images_already_included_eV": 1.92}}, {"line": "N 1s", "atom": "N7", "which_is": "surface N bonded to 2 Si, and to Si of the species", "atoms_like_it_with_itself": 1, "bond_lengths_ang": {"Si": [1.72, 1.77], "species Si": [1.72]}, "height_over_the_clean_face's_outermost_heavy_atom_ang": -0.2, "binding_energy_eV": {"r²SCAN": 403.74, "HSE06": 403.79, "PBEsol": 403.86}, "shifts": [{"from": "the substrate's own line", "eV": {"r²SCAN": 1.1, "HSE06": 1.14, "PBEsol": 1.04}, "initial-state_part_in_r²SCAN_eV": 1.07, "final-state_part_in_r²SCAN_eV": 0.03}], "in_r²SCAN": {"bader_charge_without_and_with_the_hole_e": [-2.26, -1.71], "correction_for_the_hole's_images_already_included_eV": 1.95}}], "agreement_of_the_functionals": {"shifts_whose_sign_they_agree_on": 7, "shifts_whose_sign_they_disagree_on": 0, "other_shifts_within_0.1_eV_of_zero_in_one_or_more": 1, "their_mean_span": "0.16 eV, or 17% of the shifts' mean size"}, "clean_face's_top_atoms'_binding_energies_in_r²SCAN_eV": ["N bonded to 3 Si, 0.0 Å deep: 404.16", "Si bonded to 3 N, 0.5 Å deep: 107.24", "N bonded to 2 Si, 0.2 Å deep: 401.74", "Si bonded to 4 N, 1.6 Å deep: 106.64", "N bonded to 3 Si, 1.7 Å deep: 402.12", "N bonded to 3 Si, 1.7 Å deep: 402.98"], "structure": {"about": "In Å, with z along the outward normal. The atoms with lines are numbered, and the rest of the species and the slab's nearest atoms follow.", "cell_ang": [[13.158, 0.0, 0.0], [-6.579, 11.395, 0.0], [0.0, 0.0, 21.0]], "atoms": ["Si1 0.00 0.00 0.00", "Cl2 -2.14 -0.80 0.03", "Cl3 2.00 -0.92 0.06", "Cl4 -0.03 -0.26 2.07", "Si5 -3.19 0.07 -1.79", "Si6 -0.74 1.84 -1.82", "N7 0.02 0.29 -1.70", "Cl -0.05 2.27 0.21", "N -4.80 0.12 -1.67", "N -0.19 2.65 -3.17", "N -2.43 1.64 -1.57", "N -2.52 -0.75 -3.15", "Si 0.50 -0.63 -3.13", "Si 3.29 -0.68 -1.79", "Si -3.24 3.09 -1.96", "Si -3.07 0.02 -4.62", "Si -0.65 1.82 -4.63", "Si -5.71 0.22 -3.06", "N -0.18 -2.19 -3.07", "N 2.22 -0.82 -3.14", "N 0.07 0.24 -4.59", "N 4.21 -2.17 -1.48", "N -2.36 -3.22 -1.70", "Si 0.87 4.06 -3.10", "N -2.35 4.40 -1.69", "Si -1.91 -2.38 -3.09", "N 1.79 4.02 -1.69", "N 4.15 0.67 -1.68", "N -2.37 1.62 -4.60", "N -4.79 0.18 -4.60", "N 1.79 -3.64 -1.68", "N -4.36 2.98 -3.20"]}, "run_times": ["the ground state of a slab in VASP, in PBEsol and then r²SCAN and then HSE06, with its answer to a field (128 atoms): 1,463 s on 16 vCPUs (AMD EPYC).", "a core hole of a slab in VASP, in PBEsol and then r²SCAN and then HSE06, 7 runs (128 atoms): 681 to 1,053 s each on 16 vCPUs (AMD EPYC, Intel Xeon)."]}